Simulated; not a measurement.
{"formula": "Dy2Mo3O10(SeO3)2·H2O", "space_group": "P2_1/m", "property": "Bader charges", "method": {"name": "r²SCAN, with Bader's analysis of the density", "program": "our DFT code", "known_error": "In our tests on ten compounds of lanthanides with 4f in the core, our DFT code's charge on the lanthanide was 0.03 to 0.08 e higher than VASP's, and no other element's differed by more."}, "notes": ["Sites are numbered by element in the order of the structure's list, and are given only where an element's atoms differ by 0.05 e or more.", "A Bader charge is not an oxidation state: in a salt it's usually smaller, and in an alloy it also counts how the atoms share the space.", "Our own script averages the atoms' charges, and gives any maximum of the density on a bond between two like atoms of a non-metal or metalloid to those atoms.", "The remaining notes are on the crystal's structure and ground state.", "Dy is calculated as trivalent, with its 4f electrons held in the core, so their moment and levels are left out. Its PAW file is pslibrary's, regenerated with an added f projector that was set by agreement with VASP.", "The gap in r²SCAN is typically 20 to 30% too narrow, by our tests."], "values": {"mean_charges_e": {"Dy": 2.33, "Mo": 2.83, "H": 0.63, "Se": 2.13, "O": -1.1}, "charges_of_unlike_sites_e": {"Mo1": 2.79, "Mo2": 2.85, "O1": -1.27, "O2": -1.19, "O3": -1.17, "O4": -0.97, "O5": -1.14, "O6": -1.18, "O7": -1.01, "O8": -0.95, "O9": -1.21, "O10": -0.93, "O11": -1.18, "O12": -1.1}, "mean_basin_volumes_Å3": {"Dy": 13.2, "Mo": 9.1, "H": 1.7, "Se": 15.2, "O": 14.7}}, "structure": {"cell": {"a": 6.762, "b": 7.196, "c": 14.148, "beta": 99.56}, "sites": [["Dy", "2e", 0.1172, 0.25, 0.0393], ["Dy", "2e", 0.7531, 0.25, 0.6228], ["Mo", "2e", 0.6332, 0.25, 0.1674], ["Mo", "4f", 0.2889, 0.0042, 0.6372], ["H", "4f", 0.2518, 0.1434, 0.8549], ["Se", "2e", 0.2452, 0.25, 0.3089], ["Se", "2e", 0.708, 0.25, 0.8841], ["O", "2e", 0.201, 0.25, 0.8866], ["O", "2e", 0.3021, 0.25, 0.1975], ["O", "2e", 0.4061, 0.25, 0.6308], ["O", "2e", 0.4788, 0.25, 0.0561], ["O", "2e", 0.7309, 0.25, 0.3239], ["O", "2e", 0.786, 0.25, 0.7776], ["O", "2e", 0.8744, 0.25, 0.1386], ["O", "4f", 0.0472, 0.0732, 0.6445], ["O", "4f", 0.1506, 0.5736, 0.0551], ["O", "4f", 0.2656, 0.5659, 0.5187], ["O", "4f", 0.3826, 0.061, 0.3566], ["O", "4f", 0.3764, 0.5057, 0.7857]], "relaxed_in": "r²SCAN", "starting_structure": "a measured one from the Crystallography Open Database"}, "ground_state": {"method": "r²SCAN", "program": "our DFT code", "energy_above_hull_meV_per_atom": 0, "magnetic_order_without_4f_moments": "none"}, "run_times": {"this_property": ["Our DFT code, r²SCAN single point with Bader charges (52 atoms, 60 k-points): 57 s on 16 vCPUs (AMD EPYC)."]}}